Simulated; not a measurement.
{"formula": "WSe2", "space_group": "P-6m2", "property": "relaxed structure and formation energy", "method": {"name": "r²SCAN+rVV10", "program": "our DFT code", "known_error": "On layered crystals in our tests, it missed measured formation enthalpies by 0.08 eV per atom and volumes by 1.9% on average. Its competing phases and elements may have used any of our builds. Put on one zero, their energies agreed within 0.13 meV per atom in nine of ten, but about one magnetic run in fifty ended in another state."}, "notes": ["A learned potential took the relaxation's first steps, and DFT finished it. No distortion of lower symmetry was looked for, except any that an order of spins or orbitals brings, so the crystal may be unstable against one.", "The values with spin–orbit coupling rest on a further run, with no atom moved. All the others leave it out. In our tests on six compounds, our DFT code and VASP differed by 0.01 eV per atom on average in the coupling's effect on the formation energy.", "The hull is built from a list of measured and predicted phases of these elements, in the same method. Most of those were relaxed by a learned potential and then loosely by DFT, which in a few left the potential's cell as it was.", "In our tests the cohesive energies of 22 transition metals missed by 0.4 eV per atom on average, and a compound carries its elements' errors in proportion.", "A label such as W1 counts that element's sites, in the structure's order.", "The formation energy is relative to bcc W and trigonal Se.", "The list of phases keeps few compounds that are far from stable, so others may well be bound, and the lowest mixture would then be lower.", "The gap in r²SCAN+rVV10 is typically 20 to 30% too narrow, by our tests."], "caution": "Some of these results are doubtful; see the notes after them.", "values": {"formation_energy_eV_per_atom": -0.605, "energy_above_hull_meV_per_atom": 9, "cohesive_energy_eV_per_atom": 5.21, "band_gap_eV": 1.2, "gap_is_direct": false, "least_direct_gap_eV": 1.63, "density_g_per_cm3": 8.89, "volume_Å3_per_atom": 21.29, "magnetic_order": "none", "formation_energy_with_spin_orbit_eV_per_atom": -0.58, "band_gap_with_spin_orbit_eV": 1.11, "least_direct_gap_with_spin_orbit_eV": 1.38, "dimensions_of_bonding": 2, "is_polar": false, "nearest_neighbours_Å": {"W–Se": 2.53}, "neighbours": {"W1": "6 Se at 2.53 Å and 6 W at 3.30 Å [WSe₆ trigonal prism]", "W2": "6 Se at 2.53 Å and 6 W at 3.30 Å [WSe₆ trigonal prism]", "Se1": "3 W at 2.53 Å", "Se2": "3 W at 2.53 Å", "Se3": "3 W at 2.53 Å"}, "lowest_mixture_of_other_formulas": [{"formula": "Se", "share_of_atoms": 0.667}, {"formula": "W", "share_of_atoms": 0.333}], "energy_above_that_mixture_meV_per_atom": -605}, "measured": ["Measured on WSe2 (P63/mmc): band gap 1.22 eV (indirect).", "Measured on WSe2 (P63/mmc): band gap 1.2 eV (indirect).", "Measured on WSe2 (2H): band gap 1.2 eV (indirect, bulk, approximate).", "Measured on WSe2 (P63/mmc): cohesive energy 5.13 eV per atom (heats of formation).", "Measured on WSe2 (P63/mmc): density 9.2 g/cm³.", "Measured on WSe2 (hexagonal, P63/mmc): density 9 g/cm³.", "Measured on WSe2 (2H, P63/mmc): density 9.4 g/cm³.", "Measured on WSe2 (P63/mmc): formation enthalpy -190 kJ/mol (at 298 K).", "Measured on WSe2 (P63/mmc): formation enthalpy -185.5 kJ/mol (powder, 298.15 K, fluorine combustion calorimetry).", "Measured on WSe2 (P63/mmc): formation enthalpy -190.2 kJ/mol (298.15 K, third-law evaluation of vapour pressures at 1173-1423 K, uncertainty 10 kJ/mol, Knudsen effusion).", "Measured on WSe2 (2H, P63/mmc): smallest direct gap 1.73 eV.", "Measured on WSe2 (P63/mmc): smallest direct gap 1.62 eV (spectroscopic ellipsometry).", "Measured on WSe2 (P63/mmc): volume 20.26 Å³/atom (diffraction)."], "structure": {"cell": {"a": 3.299, "c": 20.329}, "sites": [["W", "1a", 0, 0, 0], ["W", "2h", "1/3", "2/3", 0.3234], ["Se", "2g", 0, 0, 0.2415], ["Se", "2g", 0, 0, 0.4053], ["Se", "2h", "1/3", "2/3", 0.0819]], "relaxed_in": "r²SCAN+rVV10", "before_relaxation": {"source": "a calculated one from the Alexandria database", "space_group": "P-6m2", "cell": {"a": 3.322, "c": 21.894}, "sites": [["W", "1a", 0, 0, 0], ["W", "2h", "1/3", "2/3", 0.3245], ["Se", "2g", 0, 0, 0.2476], ["Se", "2g", 0, 0, 0.4013], ["Se", "2h", "1/3", "2/3", 0.0768]]}}, "notes_on_the_results": {"notes": ["In a separate calculation of its elastic constants at 0 K, a strain lowered the structure's energy, so it came out mechanically unstable. These values are for it undistorted.", "Through its 6 Se, each W shares edges with 6 W.", "The strongest bonds, judged by their lengths, form layers, and the shortest contact between those is Se–Se at 3.76 Å.", "The crystal lies 9 meV per atom above another structure of this formula, a measured one (COD 9012193) in space group P6_3/mmc. That structure has a formation energy of −0.614 eV per atom and 20.7 Å³ per atom, and is listed with 6 atoms in its primitive cell. On its own mesh of k-points, that structure's gap is 1.1 eV in r²SCAN+rVV10.", "No moments survive from a start with parallel spins.", "The band gap is indirect, from A to a point near k = (0.18, 0.18, 0). The least direct gap lies at H. Here k is in the reciprocal axes of the conventional cell."]}, "run_times": {"relaxation_and_ground_state": ["The learned potential PET-MAD, first guess at the structure, which DFT may not use (9 atoms): 13 s on 4 vCPUs (Intel Xeon).", "Our DFT code, r²SCAN+rVV10 single point, 2 runs (9 atoms): 8 s (36 k-points) and 15 s (98 k-points, spin-polarised) on 4 vCPUs (AMD EPYC).", "Our DFT code, r²SCAN+rVV10 relaxation, 2 runs (9 atoms, 98 k-points): 11 s (2 steps) and 21 s (7 steps) on 4 vCPUs (AMD EPYC).", "Our DFT code, r²SCAN+rVV10 relaxation (9 atoms, 242 k-points, 2 steps): 8 s on 16 vCPUs (AMD EPYC).", "Our DFT code, r²SCAN+rVV10 single point with band energies, 3 runs (9 atoms, 98 k-points): from 11 s (bands at 14 k-points) to 17 s (bands at 53 k-points) on 4 vCPUs (AMD EPYC), summing to 41 s.", "Our DFT code, r²SCAN+rVV10+SOC single point with band energies (9 atoms, 36 k-points, bands at 11 k-points): 10 s on 16 vCPUs (AMD EPYC).", "Together these used 12 vCPU-minutes."]}}